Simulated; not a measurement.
{"formula": "Ti2InC", "space_group": "P6_3/mmc", "property": "relaxed structure and ground state", "method": {"name": "PBEsol", "program": "dft", "in_general": "The crystal is relaxed with density functional theory in a plane-wave PAW code, using PBEsol, a GGA functional, with spin. DFT starts from a learned potential's guess (PET-MAD or PET-OMat) where that lies near the starting structure, and from the starting structure too where the guess goes far. A few collinear magnetic orders are tried wherever a moment survives, and the relaxation keeps the starting symmetry unless such an order lowers it. All this is at 0 K, for perfectly ordered crystals, without zero-point energy, spin–orbit coupling, a Hubbard U or long-range dispersion forces."}, "structure": {"cell": {"a": 3.108, "c": 14.034}, "sites": [["Ti", "4f", "1/3", "2/3", 0.5786], ["In", "2c", "1/3", "2/3", 0.25], ["C", "2a", 0, 0, 0]], "relaxed_in": "PBEsol", "starting_structure": "a calculated one from the Materials Project", "before_relaxation": {"space_group": "P6_3/mmc", "cell": {"a": 3.136, "c": 14.131}, "sites": [["Ti", "4f", "1/3", "2/3", 0.5788], ["In", "2c", "1/3", "2/3", 0.25], ["C", "2a", 0, 0, 0]]}}, "values": {"volume_Å3_per_atom": 14.67, "density_g_per_cm3": 6.3, "formation_energy_eV_per_atom": -0.752, "band_gap_eV": 0.0, "magnetic_order": "none"}, "notes_on_the_results": {"notes": ["Relaxed Ti₂InC: space group P6_3/mmc, 8 atoms in the primitive cell, 14.67 Å³ per atom, 6.30 g/cm³", "Neighbours: Ti has 3 C at 2.11 Å, 9 Ti (3 at 2.84 and 6 at 3.11 Å) and 3 In at 3.00 Å. In has 6 Ti at 3.00 Å and 6 In at 3.11 Å [anticuboctahedron]. C has 6 Ti at 2.11 Å [CTi₆ octahedron, angles 85 to 95°].", "Formation energy: −0.752 eV per atom, from ω-Ti (space group P6/mmm; PBEsol puts this form 14 meV per atom lower than hcp Ti), tetragonal In (space group I4/mmm) and graphite (space group P6_3/mmc).", "Magnetism: no moments. No lower state came from starting with parallel spins.", "Band gap (PBEsol): none, so it is a metal. Its electrons could fill whole bands, but these overlap the next by at least 1.63 eV. The density of states at the Fermi level, averaged over about 0.1 eV, is 0.29 per eV per atom."]}, "run_times": {"this_calculation": ["PBEsol single point, 5 runs (8 atoms): from 5 s (128 k-points, spin-polarised) to 10 s (1,024 k-points) on 4 vCPUs, summing to 31 s.", "PBEsol relaxation (8 atoms, 432 k-points, 6 steps): 11 s on 4 vCPUs (Intel Xeon).", "PBEsol single point with band energies (8 atoms, 507 k-points, bands at 164 k-points): 8 s on 4 vCPUs (AMD EPYC).", "Together these used 3.3 vCPU-minutes."]}}